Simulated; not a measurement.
{"formula": "LaMnRuSi2", "space_group": "I-4m2", "property": "electric field gradients and quadrupole couplings", "method": {"name": "r²SCAN", "program": "dft", "known_error": "In our tests on 74 crystals, none a known magnet or with a U, 83 quadrupole couplings lay typically 10% from the measured ones, but small ones can be far off, and in four salts with nearly degenerate d orbitals Fe's Mössbauer splittings were mostly 1.6 to 3 times too large."}, "notes": ["The gradients are for atoms at rest. Vzz is the tensor's principal value of largest size. A coupling is the size of eQVzz/h, for the isotope's tabulated quadrupole moment Q (Stone, IAEA, INDC(NDS)-0833, 2021).", "The gradients are those of the magnetic state, whose order, uneven filling of the orbitals or slight distortion can give a site a gradient or an asymmetry that the structure's symmetry forbids. Where it makes a site's atoms differ, the largest is given. An NQR line leaves out the hyperfine field of that order, which would split it.", "The remaining notes are on the crystal's structure and ground state.", "r²SCAN can give a metal moments that are too large, or that the real one lacks, and can choose the wrong order."], "caution": "Some of these results are doubtful; see the notes after them.", "structure": {"cell": {"a": 4.096, "c": 10.58}, "sites": [["La", "2a", 0, 0, 0], ["Mn", "2c", 0, 0.5, 0.25], ["Ru", "2d", 0, 0.5, 0.75], ["Si", "4e", 0, 0, 0.3732]], "relaxed_in": "r²SCAN", "starting_structure": "a calculated one from the Open Quantum Materials Database"}, "values": {"sites": {"La": {"Vzz_1e21_V_per_m2": -7.45, "asymmetry": 0.0, "isotope": "139La", "quadrupole_coupling_size_MHz": 37.1, "highest_NQR_line_MHz": 7.96}, "Mn": {"Vzz_1e21_V_per_m2": 1.59, "asymmetry": 0.0, "Vzz_axis": "along c", "isotope": "55Mn", "quadrupole_coupling_size_MHz": 12.7, "highest_NQR_line_MHz": 3.82}, "Ru": {"Vzz_1e21_V_per_m2": -0.99, "asymmetry": 0.0, "isotope": "101Ru", "quadrupole_coupling_size_MHz": 11.0, "highest_NQR_line_MHz": 3.3}, "Si": {"Vzz_1e21_V_per_m2": 2.92, "asymmetry": 0.09}}}, "ground_state": {"method": "r²SCAN", "program": "dft", "energy_above_hull_meV_per_atom": 14, "magnetic_order": "ferromagnetic"}, "notes_on_the_results": {"notes": ["By Löwdin's projections, Mn's d orbitals hold 5.67 electrons, and dxy + dx²−y² − (dxz + dyz)/2 − dz² is −0.02, with z along the axis of Vzz. These counts move charge from anions to cations, so they compare only between sites with like neighbours, and to about 0.03 electron. A positive imbalance makes Vzz more positive, but uneven p orbitals, which aren't counted, often outweigh it.", "At La, Ru and Si, a coarser mesh of k-points may change the gradient by up to a quarter, or by 0.04 × 10²¹ V/m² where it is small."]}, "run_times": {"this_property": ["r²SCAN single point with electric field gradients (5 atoms, 4,608 k-points, spin-polarised): 55 s on 16 vCPUs (AMD EPYC).", "r²SCAN single point with electric field gradients (5 atoms, 2,048 k-points, spin-polarised): 76 s on 4 vCPUs (AMD EPYC).", "r²SCAN single point (5 atoms, 1,152 k-points, spin-polarised): 57 s on 4 vCPUs (AMD EPYC).", "Together these used 24 vCPU-minutes."]}}